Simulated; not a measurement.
{"formula": "PbCo3(P2O7)2", "space_group": "P2_1/c", "property": "band gap", "method": {"name": "HSE06, without phonons or spin–orbit coupling, but for the values that name the coupling", "program": "dft", "known_error": "In our tests on 44 magnetic insulators of 3d metals, HSE06 missed the measured gap, mostly an edge of absorption, by 0.7 eV on average, and was usually too wide."}, "notes": ["Excitations within a partly filled d shell can absorb light far below this gap.", "That is with the moments along c, and is only an estimate, since a magnet's band edges may be other states in the two methods.", "Coordinates of k are in the reciprocal axes of the conventional cell.", "The remaining notes are on the crystal's structure and ground state.", "r²SCAN+U can choose the wrong magnetic order, or give one to a crystal that really has none."], "structure": {"cell": {"a": 7.501, "b": 7.766, "c": 9.556, "beta": 112.15}, "sites": [["Pb", "2a", 0, 0, 0], ["Co", "2b", 0.5, 0, 0], ["Co", "4e", 0.3146, 0.1252, 0.4728], ["P", "4e", 0.1048, 0.0562, 0.7014], ["P", "4e", 0.3898, 0.7035, 0.1948], ["O", "4e", 0.0974, 0.5177, 0.8072], ["O", "4e", 0.1241, 0.1748, 0.5825], ["O", "4e", 0.1842, 0.6298, 0.1799], ["O", "4e", 0.2313, 0.1172, 0.8625], ["O", "4e", 0.3469, 0.6246, 0.6137], ["O", "4e", 0.4734, 0.5775, 0.1137], ["O", "4e", 0.4989, 0.2104, 0.1349]], "relaxed_in": "r²SCAN+U (U = 2.3 eV on Co)", "starting_structure": "a calculated one from the Materials Project"}, "values": {"band_gap_eV": 4.8, "gap_type": "direct", "valence_top_at": "zone-boundary point k = (0.5, 0, −0.5)", "conduction_bottom_at": "zone-boundary point k = (0.5, 0, −0.5)", "least_direct_gap_eV": 4.8, "band_gap_with_spin_orbit_eV": 4.78, "sizes_of_the_largest_moments_within_atomic_spheres_μB": {"Co": 2.66}}, "ground_state": {"method": "r²SCAN+U", "program": "dft", "energy_above_hull_meV_per_atom": 0, "band_gap_eV": 3.63, "band_gap_with_spin_orbit_eV": 3.61, "magnetic_order": "antiferromagnetic"}, "notes_on_the_results": {"notes": ["The valence bands are as high at Γ, to within 0.01 eV.", "The conduction bands are as low at the zone-boundary point k = (0.5, 0, 0), to within 0.01 eV.", "The gap with spin–orbit coupling is HSE06's, less the 0.02 eV that the coupling takes from the gap in r²SCAN+U on this structure."]}, "run_times": {"this_property": ["HSE06 single point with band energies (44 atoms, 12 k-points, bands at 7 k-points, spin-polarised): 3.1 min on 16 vCPUs (AMD EPYC)."]}}